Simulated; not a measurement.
{"formula": "Mg2RuH6", "space_group": "Fm-3m", "property": "orbital make-up of the electronic states", "method": {"name": "r²SCAN, with Löwdin's projections of the states", "program": "our DFT code", "known_error": "In our tests on 61 crystals, our DFT code and VASP agreed within 0.05 eV on a centre and 1 point on a share nine times in ten, but another choice of orbitals often changes a share by 10 to 60% of itself, and typically moves a centre by 0.1 eV, or by 0.3 for an early metal's d and 0.7 for a metal's p."}, "notes": ["Our DFT code projects the states on free atoms' orbitals, made orthogonal by Löwdin's method, and our own script averages over energy, so counts and shares are approximate.", "A shell's centre is the mean energy of the middle 80% of its filled states, over all its element's atoms, and its marks are the means around their 10% and 90% points. Its count includes its share of the bonds, so a formally empty shell has one too.", "Energies are from the valence-band top, and states are counted down to −12 eV. A shell may have gaps between its marks, so its centre is a mean and needn't be a level. Weight in a distant band can pull a mark far out, and the centre too.", "The shares of the highest filled and the lowest empty state are means over any states that are degenerate with them. Those within 0.3 eV can differ, since a flatter band nearby can outweigh that state.", "The rest of the states lies in shells that aren't named, such as most elements' outer s, or in no orbital, as between the atoms. Most metals' empty p shells aren't projected on, so their neighbours' counts and shares take in part of that weight.", "The remaining notes are on the crystal's structure and ground state.", "The gap in r²SCAN is typically 20 to 30% too narrow, by our tests."], "values": {"filled_shells": {"Ru 4d": {"electrons_per_atom": 7.9, "centre_eV": -1.28, "lower_mark_eV": -4.3, "upper_mark_eV": -0.1}, "H 1s": {"electrons_per_atom": 1.3, "centre_eV": -3.17, "lower_mark_eV": -6.1, "upper_mark_eV": -0.7}}, "shares_within_0.3_eV_of_the_valence_band_top_percent": {"Ru 4d": 87, "H 1s": 11, "the rest": 3}, "shares_within_0.3_eV_of_the_conduction_band_bottom_percent": {"Ru 4d": 44, "H 1s": 39, "the rest": 16}, "shares_of_the_highest_filled_state_percent": {"Ru 4d": 99, "the rest": 1}, "shares_of_the_lowest_empty_state_percent": {"Ru 4d": 49, "H 1s": 39, "the rest": 11}}, "structure": {"cell": {"a": 6.605}, "sites": [["Mg", "8c", 0.25, 0.25, 0.25], ["Ru", "4a", 0, 0, 0], ["H", "24e", 0.2526, 0, 0]], "relaxed_in": "r²SCAN", "starting_structure": "a calculated one from the Materials Project"}, "ground_state": {"method": "r²SCAN", "program": "our DFT code", "energy_above_hull_meV_per_atom": 0, "magnetic_order": "none"}, "run_times": {"this_property": ["Our DFT code, r²SCAN single point with density of states (9 atoms, 7×7×7 k-mesh, 15×15×15 k-mesh for the density of states): 8 s on 4 vCPUs (AMD EPYC)."]}}